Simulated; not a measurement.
{"formula": "MgTi2MnIr2Ga2", "space_group": "P-4m2", "property": "magnetic moments under pressure", "method": {"name": "r²SCAN, from cells of slightly less and more volume with the shape and atoms relaxed, at 0 K", "program": "dft", "known_error": "In our tests of r²SCAN on three strongly magnetic metals, the net moment's fall with pressure was within 12% of the measured one in two of them, but three times too small in YFe₂, and in 29 crystals whose d ln m/d ln V was 1 or more, another meta-GGA found no magnetic order in half, and typically differed by a factor of two in the rest."}, "notes": ["The values leave out spin–orbit coupling.", "The remaining notes are on the crystal's structure and ground state.", "r²SCAN can give a metal moments that are too large, or that the real one lacks, and can choose the wrong order."], "values": {"log_moment_slope_with_log_volume": 0.55, "hydrostatic_bulk_modulus_GPa": 167}, "structure": {"cell": {"a": 4.417, "c": 6.033}, "sites": [["Mg", "1a", 0, 0, 0], ["Ti", "2g", 0, 0.5, 0.2566], ["Mn", "1c", 0.5, 0.5, 0.5], ["Ir", "1b", 0.5, 0.5, 0], ["Ir", "1d", 0, 0, 0.5], ["Ga", "2g", 0, 0.5, 0.7451]], "relaxed_in": "r²SCAN", "starting_structure": "a calculated one from the Open Quantum Materials Database"}, "ground_state": {"method": "r²SCAN", "program": "dft", "energy_above_hull_meV_per_atom": 35, "magnetic_order": "antiferromagnetic"}, "notes_on_the_results": {"notes": ["With 2% less and more volume (steps of 0.02 in ln V), and the shape and atoms relaxed, in the same magnetic order, the pressure changes by +3.49 and −3.21 GPa, which is a bulk modulus of 167 GPa. Each 1% of volume changes a by 0.35% and c by 0.31%.", "The integral of the spin density's size, which is 0.55 μB per atom, changes by −1.15% when squeezed and by +1.04% when stretched, so d ln m/d ln V is 0.55."]}, "run_times": {"this_property": ["r²SCAN relaxation in a fixed cell, 7 runs (16 atoms, 392 k-points, spin-polarised): from 55 s (1 step) to 92 s (3 steps) on 16 vCPUs (Intel Xeon), summing to 8.2 min."]}}